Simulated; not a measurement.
{"formula": "CuGaOS", "space_group": "P2_1/c", "property": "point defect", "of": {"defect": "interstitial H"}, "method": {"name": "r²SCAN supercell at one k-point, searched from several starting structures in PBEsol, corrected for its size, and set against HSE06's band edges", "program": "VASP 6.6.1, with our DFT code for the band edges and the permittivity, and pydefect 0.10.1 for the correction", "known_error": "Hydrogen's levels were 0.07 eV from measured ones on average in eight semiconductors; formation energies were 0.5 eV off for Schottky and Frenkel pairs, nearly all in halides, and a like calculation of neutral oxygen vacancies was 0.8 eV off."}, "notes": ["H₂ is taken as no richer than at 1000 K and 1 bar, and all else is at 0 K. Steam and hydrogen's other gaseous compounds are counted only as solids at 0 K, so in a crystal that hydrogen reduces easily the true formation energy is higher.", "Only its likeliest places were calculated, so a lower one may have been missed. Only the nearest neighbours are listed, so longer bonds may be left out.", "The remaining notes are on the crystal's structure and ground state.", "r²SCAN puts Cu's and Ag's filled d levels too high, so such a compound's gap is typically 0.6 to 1.1 eV too narrow, and can close."], "caution": "Some of these results are doubtful; see the notes after them.", "values": {"host_band_gap_eV": 1.34, "stable_charges": [1, -1], "transition_levels": [{"charges": "+1/-1", "above_valence_band_eV": 0.74, "below_conduction_band_eV": 0.59}], "formation_energy_with_fermi_level_at_valence_band_top_eV": {"+1": 1.24, "-1": 2.72}, "formation_energy_with_fermi_level_in_mid_gap_eV": 1.91, "growth_for_these_energies": {"favours_the_defect": "most", "chemical_potentials_from_elements_at_0_K_eV": {"H": -0.71}, "in_equilibrium_with": ["H₂ gas at 1000 K and 1 bar"]}}, "structure": {"cell": {"a": 8.685, "b": 5.255, "c": 5.884, "beta": 86.36}, "sites": [["Cu", "4e", 0.0231, 0.2452, 0.4938], ["Ga", "4e", 0.3911, 0.0846, 0.6725], ["O", "4e", 0.468, 0.1907, 0.3785], ["S", "4e", 0.1461, 0.5139, 0.2384]], "relaxed_in": "r²SCAN", "starting_structure": "a calculated one from the Open Quantum Materials Database"}, "ground_state": {"method": "r²SCAN", "program": "our DFT code", "energy_above_hull_meV_per_atom": 90, "magnetic_order": "none"}, "notes_on_the_results": {"notes": ["Charges from +1 to −1 were calculated, in a supercell of 64 atoms whose images lie 10.5 Å apart. There, at one mean-value k-point, away from Γ, VASP relaxed twelve defect structures with PBEsol, and then, with r²SCAN, the best at each charge that the defect held. A relaxation stops, often at its first step in the second functional, once it is predicted to gain under 4 meV more in the first or 8 meV in the second, and that gain is counted. One that runs out of steps may have up to 50 meV left. The size correction (after Kumagai and Oba) uses a static permittivity of 8.4 to 11.0 by axis, from our DFT code's perturbation theory with r²SCAN. That functional gives this crystal a direct gap of only 0.44 eV, so the permittivity is a rough one, from a coarse k-mesh that avoids the points of high symmetry.", "Aligned by the mean electrostatic potential, HSE06's valence-band top lies 0.66 eV below r²SCAN's, and its conduction-band bottom 0.23 eV above r²SCAN's, whose gap is 0.45 eV with the supercell's settings. Unless it is said below, a deep level stays put while those edges move, so its depth changes by that edge's shift.", "The level (+1/−1) takes more than one electron at once (negative U), and there the charge 0 lies 0.56 eV higher by a hydrogen-like estimate.", "At a charge of +1, it has 1 O at 0.99 Å. At a charge of −1, it has 1 Ga at 1.60 Å."]}, "run_times": {"this_property": ["Our DFT code, r²SCAN single point (16 atoms, 36 k-points): 6 s on 4 vCPUs (AMD EPYC 9R45).", "Our DFT code, HSE06 single point (16 atoms, 75 k-points): 1.7 min on 16 vCPUs (Intel Xeon).", "Our DFT code, r²SCAN single point with band energies (16 atoms, 80 k-points, bands at 4 k-points): 20 s on 4 vCPUs (Intel Xeon).", "Our DFT code, r²SCAN DFPT permittivity and Born charges with their ground state (16 atoms, 32 k-points): 90 s on 16 vCPUs (AMD EPYC).", "Our DFT code, r²SCAN DFPT Γ-point phonons with their ground state (16 atoms, 32 k-points): 19 min on 16 vCPUs (Intel Xeon).", "pydefect, finite-size charge corrections, 12 runs: 2 to 4 s each on 4 vCPUs (AMD EPYC), summing to 41 s.", "Its runs, timed or not, include those on the perfect crystal, and any on an element, but not those behind its hull of competing phases."]}}